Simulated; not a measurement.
{"material": "amorphous SiO₂/largely crystalline HfO₂ with an oxide layer of In, at 3.6×10¹⁴ cations/cm²", "family": "thinner and thicker dipole layers between amorphous silica and largely crystalline hafnia", "design": {"dopant": "In", "codopant": null, "share": 50, "cations": 4}, "added_cations_1e14_per_cm2": {"In": 3.63}, "method": "Learned potentials made this structure. NEP89 quenched the two films, and PET-MAD relaxed them, and then, with every mass set to 25 u, melted the middle of the stack at 5000 K, held it at 3200 K for 4.5 ps, cooled it to 1400 K in 9 ps and then to 100 K, and relaxed it. r²SCAN at 500 eV (PAW, Γ point, dipole correction) then relaxed it for up to 12 steps, towards 0.12 eV/Å. Atoms tagged 0 stayed where the potentials put them, and those tagged 2 moved as one body. The undoped stacks' and crystalline oxides' values were calculated beforehand in the DFT code, with the same PAW files. A threshold shift is the vacuum step of a blank, which is the same stack with a layer of HfO₂, less this stack's. The blank's layer has as many cations as this one. What HSE06 adds to the blank is taken from a blank with eight. No cell was tested for whether bonds still join the silica to the hafnia.", "check_against_measurements": "At this dose the method failed its check. With La, Al and Y, mean shifts from the blank were 0.165 V off, where predicting no shift gives 0.166, though the three came out in the measured order. From the stack with no layer, which wasn't the check's zero, they were 0.05 V off. The measured values were interpolated or scaled from other doses, and the other elements and quantities are unchecked at this one. No measured shift was compared for In.", "limits": "There is no silicon channel, gate metal or fixed charge, and the layer was put at the interface by hand. The potentials have no explicit long-range electrostatics. PET-MAD's energies favour large dipoles more than r²SCAN's do, so it probably exaggerates differences between layers. The slab's free faces can set its gap. The melt's height is fixed by an assumed volume for each oxide, which the added thickness mostly repeats.", "note": "This is one small glass. Its step scatters from glass to glass by 0.6 to 1.2 V, depending on the layer, so only the mean of many is a prediction. A state's shares are as the DFT code divides it among the atoms, and another division would give other shares.", "zero_of_the_shifts": "The blank only adds HfO₂ to HfO₂, which should shift nothing, yet its vacuum step lies 0.21 ± 0.05 V from that of the stack with no layer, for an unknown cause. So the zero of these shifts is unsure by about that much, and those from the blank were mostly more negative than the measured ones. This layer's mean shift is negative from the blank and positive from the stack with no layer, so the calculation doesn't show which way it moves a threshold.", "threshold_shift_of_all_cells_V": {"mean": -0.152, "standard_error": 0.062, "cells": 127, "mean_from_the_stack_with_no_layer": 0.06}, "r2SCAN": {"vacuum_step_hafnia_less_silica_eV": -1.441, "slab_gap_eV": 3.394, "highest_filled_state_shares": {"O": 0.95, "Si": 0.0, "Hf": 0.05, "In": 0.0}, "lowest_empty_state_shares": {"O": 0.54, "Si": 0.03, "Hf": 0.05, "In": 0.37}, "threshold_shift_V": -0.346, "largest_force_left_eV_per_angstrom": 0.956, "dopants": {"In": {"effective_coordination_number": 4.77, "oxygen_bond_angstrom": 2.117, "share_of_its_oxygens_on_Si": 0.44, "share_of_its_oxygens_on_Hf": 0.69}}, "Si_O_Si_bridges": 42, "oxygens_on_one_Si": 12, "O_O_bonds": 0}, "structure_from_the_learned_potentials": {"cell_angstrom": [10.5, 10.5, 28.0], "elements": "O O O O O Si Si O Si Si Si Si O O O O O O Si O O O Si O Si Si O Si Si O O O O O O Si O O O O Si O O O O Si Si Si O O O Si Si Si O O O O O O O Si O O O Si O O Si Si O O Hf O O O Hf Hf O O O O Hf O O Hf O O Hf O Hf O O O Hf O O O O O Hf Hf O O O O O O O Hf O O O O O O O Hf Hf Hf Hf O O O O O Hf O O Hf Hf O O Hf Hf O O Hf Hf O Hf Hf O O O O In O In In O O O In", "tags": "0001110111010010110000111011001110100011000101001010110000100111100011111221121121211121112222111222211222222112111211222111222222121121121112211111111111", "positions_angstrom": [[0.65, 7.372, 8.707], [7.923, 1.244, 8.936], [8.606, 9.774, 5.923], [1.482, 6.159, 10.907], [1.504, 10.469, 14.278], [7.272, 7.178, 10.034], [7.054, 9.508, 6.366], [5.96, 8.146, 10.121], [8.095, 2.844, 9.293], [4.399, 8.409, 10.614], [3.577, 5.791, 7.298], [2.433, 0.05, 15.62], [9.646, 9.429, 8.231], [1.666, 3.479, 5.371], [8.751, 7.886, 10.205], [0.365, 2.667, 7.469], [10.243, 2.445, 12.665], [8.424, 6.648, 17.032], [6.63, 6.561, 7.101], [2.725, 1.775, 6.993], [2.504, 6.864, 6.699], [7.392, 6.573, 8.546], [4.066, 3.304, 11.889], [2.005, 0.518, 11.562], [6.797, 4.365, 11.444], [6.426, 0.661, 8.673], [5.852, 0.365, 10.139], [9.46, 3.552, 11.859], [10.016, 9.482, 6.663], [9.395, 3.806, 5.598], [9.352, 3.142, 10.266], [7.054, 5.931, 11.082], [3.228, 3.06, 13.291], [0.58, 0.2, 6.48], [6.126, 0.585, 13.007], [1.262, 1.297, 7.482], [8.175, 3.65, 7.911], [7.003, 2.709, 5.672], [6.767, 3.453, 10.084], [3.938, 6.856, 10.819], [0.353, 3.848, 6.322], [1.536, 0.612, 8.911], [5.041, 6.431, 7.39], [3.169, 9.194, 9.817], [3.737, 4.37, 6.552], [3.394, 8.344, 17.29], [5.783, 1.675, 5.981], [3.136, 2.977, 5.987], [7.924, 3.723, 12.396], [4.432, 2.27, 5.254], [1.487, 0.539, 16.917], [7.929, 3.869, 6.325], [2.893, 5.71, 10.325], [1.86, 10.182, 10.214], [6.676, 9.743, 7.939], [6.801, 7.912, 6.196], [5.627, 1.62, 7.616], [6.175, 0.134, 5.54], [4.569, 9.451, 11.867], [0.434, 5.36, 6.939], [0.163, 8.031, 6.246], [10.1, 8.424, 9.425], [0.526, 9.247, 10.463], [5.415, 4.123, 12.309], [3.237, 9.163, 15.861], [0.928, 6.899, 7.152], [2.892, 5.455, 8.73], [7.207, 5.324, 6.214], [5.26, 0.422, 11.652], [0.685, 6.121, 12.321], [4.401, 1.801, 11.455], [3.245, 4.207, 10.872], [10.249, 7.706, 17.266], [1.552, 0.18, 20.733], [10.296, 8.286, 22.743], [0.803, 2.803, 15.376], [10.451, 9.126, 13.798], [3.299, 1.597, 21.216], [3.406, 1.32, 15.552], [1.3, 3.393, 18.061], [6.801, 0.227, 22.688], [0.178, 8.2, 15.416], [10.297, 6.846, 21.22], [6.654, 2.171, 15.179], [5.068, 2.058, 17.507], [10.359, 2.3, 17.102], [5.048, 7.96, 20.929], [3.702, 9.449, 18.454], [3.17, 2.602, 17.47], [7.021, 1.415, 19.083], [5.049, 9.433, 22.318], [8.56, 5.432, 20.734], [3.298, 0.228, 22.689], [8.545, 7.958, 20.932], [5.324, 0.273, 18.51], [3.598, 4.008, 15.919], [6.492, 4.501, 17.892], [6.795, 8.286, 22.746], [5.048, 2.711, 20.926], [6.8, 5.476, 22.688], [5.049, 4.183, 22.317], [1.681, 5.306, 18.62], [1.691, 5.656, 13.481], [10.301, 5.477, 22.693], [3.299, 5.478, 22.691], [3.299, 8.288, 22.744], [8.56, 0.18, 20.734], [1.551, 5.43, 20.734], [10.301, 0.226, 22.691], [8.319, 5.392, 18.534], [3.202, 6.637, 19.137], [8.549, 2.709, 20.931], [3.145, 1.292, 19.074], [10.393, 1.205, 18.973], [8.687, 9.101, 17.008], [1.548, 7.958, 20.933], [3.576, 4.242, 18.58], [8.599, 10.408, 18.582], [3.297, 6.848, 21.218], [6.796, 6.847, 21.22], [1.549, 9.433, 22.319], [9.032, 3.725, 17.624], [8.667, 1.167, 16.891], [6.041, 10.248, 16.626], [5.053, 0.184, 20.733], [10.301, 3.036, 22.74], [8.549, 9.432, 22.318], [6.797, 3.037, 22.742], [1.552, 2.709, 20.929], [1.551, 4.182, 22.318], [6.852, 8.283, 16.898], [3.301, 3.036, 22.743], [6.807, 9.342, 18.782], [4.989, 5.702, 18.6], [6.798, 1.599, 21.218], [10.284, 6.299, 19.002], [4.702, 7.323, 17.159], [8.552, 4.182, 22.318], [1.571, 10.136, 18.772], [1.795, 8.251, 17.712], [7.076, 0.043, 14.696], [10.3, 1.595, 21.217], [5.05, 5.433, 20.732], [6.747, 6.66, 19.122], [10.297, 9.146, 18.847], [6.834, 8.581, 14.974], [4.776, 2.74, 14.763], [8.888, 10.252, 13.986], [1.53, 1.771, 13.134], [1.722, 4.681, 15.197], [10.028, 5.039, 12.047], [0.037, 7.567, 12.626], [1.128, 5.894, 16.789], [7.097, 2.623, 17.207]]}, "structure_after_r2SCAN": {"cell_angstrom": [10.5, 10.5, 28.0], "elements": "O O O O O Si Si O Si Si Si Si O O O O O O Si O O O Si O Si Si O Si Si O O O O O O Si O O O O Si O O O O Si Si Si O O O Si Si Si O O O O O O O Si O O O Si O O Si Si O O Hf O O O Hf Hf O O O O Hf O O Hf O O Hf O Hf O O O Hf O O O O O Hf Hf O O O O O O O Hf O O O O O O O Hf Hf Hf Hf O O O O O Hf O O Hf Hf O O Hf Hf O O Hf Hf O Hf Hf O O O O In O In In O O O In", "tags": "0001110111010010110000111011001110100011000101001010110000100111100011111221121121211121112222111222211222222112111211222111222222121121121112211111111111", "positions_angstrom": [[0.65, 7.372, 8.707], [7.923, 1.244, 8.936], [8.606, 9.774, 5.923], [1.542, 5.716, 10.855], [2.264, 10.494, 14.12], [7.254, 7.164, 10.034], [7.054, 9.508, 6.366], [5.945, 8.129, 10.112], [8.133, 2.851, 9.303], [4.404, 8.408, 10.64], [3.577, 5.791, 7.298], [3.403, 0.059, 15.249], [9.646, 9.429, 8.231], [1.666, 3.479, 5.371], [8.732, 7.864, 10.205], [0.365, 2.667, 7.469], [10.21, 2.196, 12.493], [9.482, 6.569, 16.654], [6.63, 6.561, 7.101], [2.725, 1.775, 6.993], [2.504, 6.864, 6.699], [7.392, 6.573, 8.546], [4.137, 3.258, 11.889], [1.888, 0.285, 11.663], [6.876, 4.349, 11.468], [6.426, 0.661, 8.673], [5.789, 0.389, 10.11], [9.572, 3.509, 11.904], [10.016, 9.482, 6.663], [9.395, 3.806, 5.598], [9.373, 3.27, 10.269], [7.002, 5.917, 11.081], [3.046, 3.24, 13.022], [0.58, 0.2, 6.48], [6.542, 0.478, 12.842], [1.262, 1.297, 7.482], [8.175, 3.65, 7.911], [7.003, 2.709, 5.672], [6.808, 3.407, 10.142], [3.872, 6.886, 10.854], [0.353, 3.848, 6.322], [1.536, 0.612, 8.911], [5.041, 6.431, 7.39], [3.191, 9.22, 9.847], [3.737, 4.37, 6.552], [4.423, 8.324, 16.875], [5.783, 1.675, 5.981], [3.136, 2.977, 5.987], [8.045, 3.821, 12.433], [4.432, 2.27, 5.254], [2.622, 0.614, 16.643], [7.929, 3.869, 6.325], [3.019, 5.607, 10.311], [1.837, 10.141, 10.194], [6.676, 9.743, 7.939], [6.801, 7.912, 6.196], [5.627, 1.62, 7.616], [6.175, 0.134, 5.54], [4.657, 9.417, 11.913], [0.434, 5.36, 6.939], [0.163, 8.031, 6.246], [10.07, 8.395, 9.412], [0.507, 9.214, 10.434], [5.561, 3.949, 12.442], [4.233, 9.173, 15.471], [0.928, 6.899, 7.152], [2.892, 5.455, 8.73], [7.207, 5.324, 6.214], [5.424, 0.347, 11.689], [0.956, 5.987, 12.351], [4.498, 1.694, 11.747], [3.732, 4.191, 10.684], [11.304, 7.659, 16.806], [2.599, 0.091, 20.4], [11.343, 8.196, 22.41], [1.436, 2.786, 15.089], [11.256, 9.129, 13.334], [4.346, 1.507, 20.884], [4.418, 1.291, 15.078], [2.349, 3.345, 17.716], [7.847, 0.138, 22.355], [1.147, 8.256, 14.998], [11.344, 6.756, 20.887], [7.676, 2.031, 14.862], [6.083, 1.976, 17.129], [11.327, 2.246, 16.925], [6.094, 7.87, 20.596], [4.728, 9.4, 18.072], [4.193, 2.519, 17.087], [8.022, 1.352, 18.764], [6.095, 9.344, 21.985], [9.606, 5.342, 20.401], [4.345, 0.138, 22.356], [9.592, 7.868, 20.599], [6.342, 0.214, 18.189], [4.495, 3.876, 15.44], [7.519, 4.477, 17.507], [7.841, 8.196, 22.413], [6.095, 2.622, 20.593], [7.847, 5.387, 22.356], [6.095, 4.093, 21.984], [2.714, 5.265, 18.26], [2.176, 5.918, 13.396], [11.348, 5.387, 22.36], [4.345, 5.388, 22.358], [4.346, 8.198, 22.411], [9.606, 0.09, 20.401], [2.598, 5.34, 20.401], [11.347, 0.136, 22.358], [9.375, 5.382, 18.206], [4.242, 6.566, 18.817], [9.596, 2.619, 20.598], [4.22, 1.244, 18.754], [11.45, 1.118, 18.703], [9.681, 9.027, 16.662], [2.595, 7.869, 20.6], [4.624, 4.212, 18.103], [9.626, 10.297, 18.26], [4.344, 6.758, 20.885], [7.843, 6.758, 20.887], [2.596, 9.343, 21.986], [10.021, 3.647, 17.465], [9.685, 1.1, 16.662], [7.053, 10.153, 16.302], [6.1, 0.095, 20.4], [11.347, 2.946, 22.408], [9.596, 9.342, 21.986], [7.844, 2.948, 22.409], [2.598, 2.619, 20.596], [2.598, 4.092, 21.985], [7.897, 8.165, 16.585], [4.348, 2.947, 22.41], [7.824, 9.275, 18.452], [6.022, 5.662, 18.26], [7.844, 1.509, 20.885], [11.324, 6.247, 18.675], [5.709, 7.28, 16.798], [9.599, 4.093, 21.985], [2.622, 10.072, 18.433], [2.841, 8.185, 17.315], [7.864, -0.105, 14.366], [11.347, 1.506, 20.884], [6.096, 5.343, 20.399], [7.787, 6.622, 18.765], [11.356, 9.086, 18.434], [7.742, 8.436, 14.657], [5.844, 2.688, 14.372], [9.72, 10.221, 13.673], [1.535, 1.778, 13.191], [2.584, 4.57, 14.8], [10.349, 4.811, 12.434], [0.297, 7.452, 12.43], [2.115, 5.822, 16.443], [8.108, 2.562, 16.885]]}, "run_times": ["melt and quench of 2 cells with the learned potential PET-MAD, 64 runs (154 atoms): 1,990 to 5,156 s each on 4 vCPUs (AMD EPYC, Intel Xeon).", "r²SCAN relaxation, 127 runs (154 atoms): 94 to 569 s each on 16 vCPUs (AMD EPYC, Intel Xeon).", "HSE06 single point, 4 runs (154 atoms): 332 to 412 s each on 16 vCPUs (AMD EPYC)."]}